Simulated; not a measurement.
{"formula": "GeSe", "space_group": "Pnma", "property": "point defect", "of": {"defect": "Li on Ge's site"}, "method": {"name": "HSE06 supercell at one k-point, with the atoms relaxed from where r²SCAN+rVV10 left them after a search in PBEsol, and corrected for its size, with r²SCAN+rVV10's changes of energy in a larger supercell of 96 atoms", "program": "VASP 6.6.1, with our DFT code for the band gap and the permittivities, and pydefect 0.10.1 for the correction", "known_error": "Only two deep acceptors' levels were checked, which were 0.06 and 0.13 eV deeper than measured; those tests had no larger supercell and no relaxation in the hybrid."}, "notes": ["Charges from +1 to −1 were calculated, in a supercell of 48 atoms whose images lie 9.9 Å apart. There, at one mean-value k-point, away from Γ, VASP relaxed nine defect structures with PBEsol, and then, with r²SCAN+rVV10, the best at each charge that the defect held. A relaxation stops, often at its first step in the second functional, once it is predicted to gain under 4 meV more in the first or 8 meV in the second, and that gain is counted. One that runs out of steps may have up to 50 meV left. The size correction (after Kumagai and Oba) uses a static permittivity of 17 to 22 by axis.", "Only the nearest neighbours are listed, so longer bonds may be left out.", "A shallow level's depth isn't the hybrid's own, since the model takes its mass and permittivity from the study in r²SCAN.", "The remaining notes are on the crystal's structure and ground state.", "A real form can lie above another if it is made at high pressure or temperature. DFT can also misrank two forms, as r²SCAN puts rutile above anatase, and hcp Co above bcc."], "caution": "Some of these results are doubtful; see the notes after them.", "structure": {"cell": {"a": 10.957, "b": 3.798, "c": 4.547}, "sites": [["Ge", "4c", 0.1242, 0.25, 0.1164], ["Se", "4c", 0.3518, 0.25, 0.9896]], "relaxed_in": "r²SCAN+rVV10", "starting_structure": "a measured one from the Crystallography Open Database"}, "values": {"host_band_gap_eV": 1.36, "stable_charges": [0, -1], "transition_levels": [{"charges": "0/-1", "above_valence_band_eV": 0.04, "below_conduction_band_eV": 1.31, "kind": "shallow acceptor"}]}, "ground_state": {"method": "r²SCAN+rVV10", "program": "our DFT code", "energy_above_hull_meV_per_atom": 29, "magnetic_order": "none"}, "notes_on_the_results": {"notes": ["VASP then relaxed the perfect cell and two of the defect's structures in HSE06, on the same lattice but without dispersion forces. The perfect cell's atoms moved by up to 0.02 Å, which gained 0.01 eV, and the defect's structures were given the same moves beforehand. The valence-band top is the perfect cell's highest level, moved by r²SCAN's step from its k-point to the true top, and the gap of 1.4 eV is HSE06's by our DFT code.", "With r²SCAN+rVV10, VASP also relaxed the states that are stable or nearly so in a larger supercell, of 96 atoms whose images lie 14.2 Å apart, and corrected them likewise. That changed their energies by +0.04 eV at −1. HSE06 wasn't run in that cell, and its energies at those charges are given the same changes.", "As the Fermi level rises through the gap, the defect's charge goes from 0 to −1. (0/−1) is shallow: no deeper state of its hole was found, and a hydrogen-like model with a calculated band mass of 1.2 free-electron masses binds it by roughly 0.045 eV. No positive state was found to be stable in the gap.", "Counting from the valence-band top, the study from r²SCAN+rVV10's energies, in the same gap, has (0/−1) shallow, about 0.045 eV from the valence-band top by a hydrogen-like model.", "At a charge of −1, it has 3 Se at 2.50 to 2.53 Å, where Ge had 3 Se at 2.55 Å.", "In HSE06 some of the charge is in a band at a charge of 0, so that state is left out.", "The defect's own relaxation in HSE06 gained 0.01 eV at −1.", "These further numbers aren't settled. A state at a charge of 0 isn't counted, since some of the charge is in a band. If it is counted, then by HSE06's own states, at 0 and −1, (0/−1) lies 0.14 eV above the valence-band top. The energy of so spread a hole depends on the cell. At its one k-point, the perfect crystal's highest filled level lies 0.17 eV below the valence-band top, and the hole gains up to 0.12 eV by exchange with itself.", "The remaining notes are on the crystal's structure and ground state.", "The crystal lies 29 meV per atom above another structure of this formula, one from Alexandria in space group R-3m.", "At its size, the gap in r²SCAN+rVV10 is typically 20 to 40% too narrow, by our tests, and can be under half the real one."]}, "run_times": {"this_property": ["Our DFT code, r²SCAN single point, 2 runs (8 atoms): 8 s (60 k-points) and 13 s (210 k-points) on 4 vCPUs (AMD EPYC).", "Our DFT code, r²SCAN single point with band energies, 3 runs (8 atoms): from 5 s (120 k-points, bands at 4 k-points) to 14 s (60 k-points, bands at 84 k-points) on 4 vCPUs (AMD EPYC), summing to 28 s.", "Our DFT code, HSE06 single point with band energies (8 atoms, 108 k-points, bands at 6 k-points): 1.9 min on 16 vCPUs (AMD EPYC).", "Our DFT code, r²SCAN DFPT Γ-point phonons, permittivity and Born charges with their ground state (8 atoms, 120 k-points, 576-point k-mesh for the density and further k-points of its own for the field's response): 93 s on 16 vCPUs (AMD EPYC).", "pydefect, finite-size charge corrections, 10 runs: 2 to 3 s each on 4 vCPUs (AMD EPYC), summing to 22 s.", "Its runs, timed or not, include those on the perfect crystal, and the semilocal search for the defect's structures."]}}